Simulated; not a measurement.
{"material": "In(101) on LiF(001) (rock salt structure)", "family": "metal films on oxides and halides", "design": {"metal": "In(101)", "substrate": "LiF(001)"}, "interface": "In(101) on LiF(001) (rock salt structure)", "metal_structure": "body-centred tetragonal", "model": "A clean film on a clean face, at 0 K. It is strained to a common cell with at least six of its atoms to a layer, and never to a smaller one or a multiple of that, even where the two lattices match, so it usually meets the face at many different sites. The work of adhesion is the work to part them, or twice the metal's surface energy if that is less. The contact angle follows from it by the Young–Dupré equation.", "method": "r²SCAN+rVV10 with PAW, in the DFT code. The learned potential PET-MAD searched for the face's reconstruction and the film's placing, and DFT relaxed the lowest that it found, with the ceramic's lower half held and the film's outer layers rigid. There is no dipole correction. Each material's crystal, the ceramic's surface energy and the metal's were calculated once beforehand, and aren't among this design's timed runs. The crystals are from the DFT code, and a surface energy whose method isn't given above is from the DFT code.", "check_against_measurements": {"summary": "The work of adhesion was compared with published wetting, mostly read at second hand (Harding 1970, Ogino 1973, Li 1992, Gladkikh 2015, and others). Nearly all is of liquid drops, whose works were divided by 0.78, the median ratio of the liquids' measured tensions to the calculated surface energies. On 46 pairs, changes were 0.73 J/m² off, against 0.84 for predicting none, but changes of substrate alone were no better than predicting none, and Fe, Co and Ni on silica came out about 1 J/m² too low. So the least change is supported only for a change of metal. A single contact angle, fitted to all pairs, does better, at 0.60. Pairs that reacted in the laboratory were left out, though some are allowed here, such as Ti on MgO. The angle was not scored, and the height and the barrier are unchecked. Three pairs that were found later, on Y₂O₃ and BaTiO₃, were missed by 0.4 to 0.6 J/m², and leave those figures nearly as they are. Only 16 of the listed crystals were compared, so the rest are unchecked, as are films of Sb, Bi and compounds.", "properties": {"work of adhesion": {"bar": "missed, with an error in a change of 0.73 J/m² where at most 0.45 was allowed, and 73% of signs right where 80% were needed", "least_change_taken_as_resolved": "0.8 J/m²"}}, "failed": {"a work of adhesion's change between two substrates": "an error in a change of 0.68 J/m², against a bar of 0.45 and 0.60 for predicting no change"}}, "work_of_adhesion_J_per_m2": 0.29, "work_to_part_J_per_m2": 0.29, "work_to_part_before_sides_relax_J_per_m2": 0.29, "work_to_part_by_PET_MAD_J_per_m2": 0.18, "given_back_as_sides_relax_J_per_m2": {"film": 0.0, "ceramic": 0.0}, "contact_angle_degrees": 116, "metal_surface_energy_J_per_m2": 0.52, "ceramic_surface_energy_mean_of_both_faces_J_per_m2": 0.54, "first_layer_above_highest_ceramic_atom_angstrom": 3.22, "first_layer_to_nearest_ceramic_atom": {"In–F": {"least_angstrom": 3.2, "mean_angstrom": 3.33, "film_atoms": 6, "film_atoms_near_the_least": 6, "near_means_within_angstrom": 0.35}, "In–Li": {"least_angstrom": 3.49, "mean_angstrom": 3.55, "film_atoms": 6, "film_atoms_near_the_least": 6, "near_means_within_angstrom": 0.35}}, "in_the_top_angstrom_of_a_cell_of_the_bare_face": "1 F and 1 Li", "area_angstrom2": 55.3, "film_principal_strains": [0.0061, -0.0364], "angle_as_laid_between_film_shortest_in_plane_bond_and_face_shortest_repeat_degrees": 26.6, "k_mesh": [4, 3, 1], "electron_barrier_with_HSE06_edges_eV": 5.87, "ceramic_HSE06_gap_on_its_mesh_eV": 11.78, "barrier_range_over_the_middle_atoms_eV": 0.02, "barrier_definition": "The bulk's HSE06 conduction edge, lined up on the electrostatic potential at the slab's middle atoms, less the slab's r²SCAN+rVV10 Fermi level. The range is the span of those atoms' line-ups. That span is between single sites of a thin, relaxed slab, and isn't the mean's error. In 173 test designs the innermost atoms alone moved the mean by at most about 0.25 eV.", "structure_relaxed_by_PET_MAD": {"cell_angstrom": [[2.81, 5.619, 0.0], [-8.428, 2.81, 0.0], [0.0, 0.0, 30.499]], "elements": ["F", "F", "F", "F", "F", "F", "F", "Li", "Li", "Li", "Li", "Li", "Li", "Li", "F", "F", "F", "F", "F", "F", "F", "Li", "Li", "Li", "Li", "Li", "Li", "Li", "F", "F", "F", "F", "F", "F", "F", "Li", "Li", "Li", "Li", "Li", "Li", "Li", "F", "F", "F", "F", "F", "F", "F", "Li", "Li", "Li", "Li", "Li", "Li", "Li", "F", "F", "F", "F", "F", "F", "F", "Li", "Li", "Li", "Li", "Li", "Li", "Li", "In", "In", "In", "In", "In", "In", "In", "In", "In", "In", "In", "In", "In", "In", "In", "In", "In", "In", "In", "In", "In", "In", "In", "In"], "positions_angstrom": [[-4.215, 4.216, 5.5], [-4.215, 7.026, 5.5], [-1.405, 4.216, 5.5], [-4.215, 1.407, 5.5], [-7.024, 4.216, 5.5], [1.404, 4.216, 5.5], [-1.405, 1.407, 5.5], [-5.619, 2.812, 5.559], [-5.619, 5.622, 5.559], [-2.809, 2.812, 5.559], [-2.809, 5.622, 5.559], [0.0, 0.003, 5.559], [0.0, 2.812, 5.559], [0.0, 5.622, 5.559], [-5.619, 2.812, 7.512], [-5.619, 5.621, 7.512], [-2.809, 2.812, 7.512], [-2.809, 5.621, 7.512], [0.0, 0.002, 7.512], [0.0, 2.812, 7.512], [0.0, 5.621, 7.512], [-4.214, 4.216, 7.5], [-4.214, 7.026, 7.5], [-1.404, 4.216, 7.5], [-4.214, 1.407, 7.5], [-7.023, 4.216, 7.5], [1.405, 4.216, 7.5], [-1.404, 1.407, 7.5], [-4.214, 4.214, 9.497], [-4.214, 7.024, 9.497], [-1.405, 4.214, 9.497], [-4.214, 1.405, 9.497], [-7.024, 4.214, 9.497], [1.405, 4.214, 9.497], [-1.405, 1.405, 9.497], [-5.619, 2.81, 9.497], [-5.619, 5.619, 9.497], [-2.81, 2.81, 9.497], [-2.81, 5.619, 9.497], [0.0, 0.0, 9.497], [0.0, 2.81, 9.497], [0.0, 5.619, 9.497], [-5.62, 2.818, 11.535], [-5.619, 5.616, 11.537], [-2.812, 2.812, 11.539], [-2.809, 5.62, 11.534], [2.81, 5.628, 11.532], [-0.003, 2.806, 11.537], [0.0, 5.626, 11.53], [-4.216, 4.218, 11.473], [-4.217, 7.028, 11.479], [-1.405, 4.218, 11.474], [-1.409, 7.028, 11.47], [-7.027, 4.218, 11.47], [1.403, 4.218, 11.479], [-1.41, 1.407, 11.468], [-4.206, 4.22, 13.613], [-4.22, 7.032, 13.566], [-1.396, 4.222, 13.587], [-1.418, 7.032, 13.588], [-7.024, 4.218, 13.617], [1.405, 4.222, 13.563], [-1.416, 1.41, 13.611], [-5.628, 2.811, 13.454], [-5.612, 5.634, 13.456], [-2.813, 2.817, 13.459], [-2.803, 5.628, 13.454], [2.803, 5.618, 13.448], [-0.001, 2.822, 13.456], [-0.005, 5.623, 13.451], [-2.258, 7.128, 16.73], [-0.96, 9.967, 16.694], [-4.187, 9.963, 16.668], [-7.428, 9.896, 16.673], [-5.583, 7.151, 16.796], [-6.125, 12.731, 16.752], [-4.16, 6.48, 19.54], [-2.77, 9.293, 19.516], [-6.053, 9.278, 19.527], [-9.314, 9.288, 19.531], [-4.651, 12.076, 19.529], [-7.929, 12.096, 19.52], [-2.955, 5.879, 22.3], [-1.55, 8.688, 22.3], [-4.828, 8.688, 22.3], [-8.106, 8.688, 22.3], [-3.424, 11.498, 22.3], [-6.701, 11.498, 22.3], [-3.278, 7.843, 24.999], [-1.873, 10.652, 24.999], [-5.151, 10.652, 24.999], [-8.429, 10.652, 24.999], [-6.556, 7.843, 24.999], [-7.024, 13.462, 24.999]]}, "structure_relaxed_by_DFT": {"cell_angstrom": [[2.81, 5.619, 0.0], [-8.428, 2.81, 0.0], [0.0, 0.0, 30.499]], "elements": ["F", "F", "F", "F", "F", "F", "F", "Li", "Li", "Li", "Li", "Li", "Li", "Li", "F", "F", "F", "F", "F", "F", "F", "Li", "Li", "Li", "Li", "Li", "Li", "Li", "F", "F", "F", "F", "F", "F", "F", "Li", "Li", "Li", "Li", "Li", "Li", "Li", "F", "F", "F", "F", "F", "F", "F", "Li", "Li", "Li", "Li", "Li", "Li", "Li", "F", "F", "F", "F", "F", "F", "F", "Li", "Li", "Li", "Li", "Li", "Li", "Li", "In", "In", "In", "In", "In", "In", "In", "In", "In", "In", "In", "In", "In", "In", "In", "In", "In", "In", "In", "In", "In", "In", "In", "In"], "positions_angstrom": [[-4.215, 4.216, 5.5], [-4.215, 7.026, 5.5], [-1.405, 4.216, 5.5], [-4.215, 1.407, 5.5], [-7.024, 4.216, 5.5], [1.404, 4.216, 5.5], [-1.405, 1.407, 5.5], [-5.619, 2.812, 5.559], [-5.619, 5.622, 5.559], [-2.809, 2.812, 5.559], [-2.809, 5.622, 5.559], [0.0, 0.003, 5.559], [0.0, 2.812, 5.559], [0.0, 5.622, 5.559], [-5.619, 2.812, 7.512], [-5.619, 5.621, 7.512], [-2.809, 2.812, 7.512], [-2.809, 5.621, 7.512], [0.0, 0.002, 7.512], [0.0, 2.812, 7.512], [0.0, 5.621, 7.512], [-4.214, 4.216, 7.5], [-4.214, 7.026, 7.5], [-1.404, 4.216, 7.5], [-4.214, 1.407, 7.5], [-7.023, 4.216, 7.5], [1.405, 4.216, 7.5], [-1.404, 1.407, 7.5], [-4.214, 4.214, 9.497], [-4.214, 7.024, 9.497], [-1.405, 4.214, 9.497], [-4.214, 1.405, 9.497], [-7.024, 4.214, 9.497], [1.405, 4.214, 9.497], [-1.405, 1.405, 9.497], [-5.619, 2.81, 9.497], [-5.619, 5.619, 9.497], [-2.81, 2.81, 9.497], [-2.81, 5.619, 9.497], [0.0, 0.0, 9.497], [0.0, 2.81, 9.497], [0.0, 5.619, 9.497], [-5.619, 2.816, 11.484], [-5.619, 5.621, 11.485], [-2.809, 2.816, 11.485], [-2.81, 5.621, 11.484], [2.81, 5.625, 11.484], [-0.0, 2.813, 11.485], [0.001, 5.623, 11.483], [-4.214, 4.22, 11.487], [-4.214, 7.028, 11.491], [-1.404, 4.22, 11.488], [-1.405, 7.028, 11.49], [-7.024, 4.219, 11.488], [1.405, 4.219, 11.49], [-1.405, 1.409, 11.487], [-4.213, 4.223, 13.5], [-4.214, 7.031, 13.481], [-1.404, 4.223, 13.492], [-1.404, 7.032, 13.48], [-7.024, 4.223, 13.496], [1.406, 4.222, 13.484], [-1.406, 1.413, 13.491], [-5.621, 2.816, 13.44], [-5.619, 5.632, 13.443], [-2.813, 2.817, 13.44], [-2.805, 5.633, 13.442], [2.811, 5.627, 13.44], [-0.004, 2.82, 13.441], [0.004, 5.63, 13.44], [-2.703, 7.331, 16.751], [-1.312, 10.145, 16.685], [-4.566, 10.136, 16.694], [-7.837, 10.134, 16.72], [-6.003, 7.337, 16.74], [-6.478, 12.959, 16.71], [-4.404, 6.609, 19.385], [-3.005, 9.427, 19.381], [-6.275, 9.423, 19.384], [-9.551, 9.42, 19.39], [-4.88, 12.23, 19.381], [-8.159, 12.233, 19.376], [-2.636, 5.625, 22.002], [-1.232, 8.434, 22.002], [-4.509, 8.434, 22.002], [-7.787, 8.434, 22.002], [-3.105, 11.244, 22.002], [-6.382, 11.244, 22.002], [-2.959, 7.589, 24.701], [-1.554, 10.398, 24.701], [-4.832, 10.398, 24.701], [-8.11, 10.398, 24.701], [-6.237, 7.589, 24.701], [-6.705, 13.208, 24.701]]}, "run_times": ["search of a film's placings with PET-MAD (94 atoms): 58 s on 16 vCPUs (AMD EPYC).", "r²SCAN+rVV10 relaxation of a slab, 5 runs (24 to 94 atoms): 20 to 290 s each on 16 vCPUs (AMD EPYC).", "r²SCAN+rVV10 relaxation of a joined cell (94 atoms): 316 s on 16 vCPUs (Intel Xeon).", "r²SCAN+rVV10 relaxation of a bare slab, 2 runs (70 atoms): 52 to 98 s each on 16 vCPUs (Intel Xeon).", "r²SCAN+rVV10 relaxation of a bare film in the DFT code, 2 runs (24 atoms): 37 to 65 s each on 16 vCPUs (AMD EPYC, Intel Xeon).", "r²SCAN+rVV10 single point of a crystal (2 atoms): 6 s on 16 vCPUs (Intel Xeon).", "HSE06 single point of a crystal (2 atoms): 11 s on 16 vCPUs (Intel Xeon).", "r²SCAN+rVV10 single point of a joined cell (94 atoms): 45 s on 16 vCPUs (Intel Xeon)."]}